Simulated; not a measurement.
{"formula": "Rb5Zr4F21", "space_group": "P2_1", "property": "effective masses", "method": {"name": "r²SCAN without spin–orbit coupling or phonons, as the bare bands' conductivity masses, averaged over each edge's carriers at 300 K", "program": "The DFT code and BoltzTraP2 26.3.1"}, "notes": ["A carrier's mass is the harmonic mean over directions.", "The distance to the next band is the least at one k-point, among the states within 0.1 eV of the edge.", "A density-of-states mass gives the effective density of states at 300 K, and can lie under the conductivity mass where a band isn't parabolic.", "Values are capped at 50 mₑ. A heavier mass is only rough, and the interpolation's noise can make it far too light.", "Coordinates of k are in the reciprocal axes of the conventional cell.", "The remaining notes are on the crystal's structure and ground state.", "The gap of a halide in r²SCAN is typically 25 to 35% too narrow, by our tests."], "caution": "Some of these results are doubtful; see the notes after them.", "structure": {"cell": {"a": 7.819, "b": 11.175, "c": 11.574, "beta": 98.42}, "sites": [["Rb", "2a", 0.0248, 0, 0.2431], ["Rb", "2a", 0.1616, 0.6639, 0.3984], ["Rb", "2a", 0.1905, 0.8468, 0.9542], ["Rb", "2a", 0.2817, 0.5093, 0.1099], ["Rb", "2a", 0.3171, 0.9622, 0.6106], ["Zr", "2a", 0.1707, 0.291, 0.4113], ["Zr", "2a", 0.213, 0.1857, 0.9095], ["Zr", "2a", 0.4669, 0.6466, 0.7754], ["Zr", "2a", 0.4974, 0.826, 0.268], ["F", "2a", -0.0051, 0.2805, 0.2705], ["F", "2a", 0.0111, 0.3769, 0.499], ["F", "2a", 0.063, 0.0809, 0.7929], ["F", "2a", 0.0406, 0.1172, 0.005], ["F", "2a", 0.1027, 0.1317, 0.4689], ["F", "2a", 0.1128, 0.3478, 0.9391], ["F", "2a", 0.2322, 0.264, 0.7431], ["F", "2a", 0.2559, 0.7788, 0.187], ["F", "2a", 0.2835, 0.4316, 0.3479], ["F", "2a", 0.2981, 0.6184, 0.8838], ["F", "2a", 0.3348, 0.6936, 0.6219], ["F", "2a", 0.3233, 0.179, 0.3195], ["F", "2a", 0.3386, 0.1992, 0.086], ["F", "2a", 0.344, 0.8916, 0.3787], ["F", "2a", 0.3437, 0.4822, 0.701], ["F", "2a", 0.3634, 0.3013, 0.5512], ["F", "2a", 0.381, 0.0526, 0.9104], ["F", "2a", 0.3861, 0.9898, 0.1741], ["F", "2a", 0.4327, 0.8218, 0.8], ["F", "2a", 0.4556, 0.2927, 0.905], ["F", "2a", 0.4809, 0.6514, 0.3031]], "relaxed_in": "r²SCAN", "starting_structure": "a measured one from the Crystallography Open Database"}, "values": {"electron_mass_mₑ": "over 50", "electron_masses_by_direction_mₑ": {"along b": 29, "at 7° from the normal to the ab plane": "over 50", "at 7° from a": "over 50"}, "electron_density_of_states_mass_mₑ": 16, "effective_density_of_conduction_states_at_300_K_per_cm3": 1.7e+21, "conduction_bottom_at": "zone-boundary point k = (0.5, 0, −0.5)", "distance_to_the_next_conduction_band_eV": 0.0, "hole_mass_mₑ": "over 50", "hole_masses_by_direction_mₑ": {"along [101]": "over 50", "along b": "over 50", "at 21° from [10−1]": "over 50"}, "hole_density_of_states_mass_mₑ": 23, "effective_density_of_valence_states_at_300_K_per_cm3": 2.8e+21, "valence_top_at": "zone-boundary point k = (0.5, 0, −0.5)", "distance_to_the_next_valence_band_eV": 0.0}, "ground_state": {"method": "r²SCAN", "program": "dft", "energy_above_hull_meV_per_atom": 9, "magnetic_order": "none"}, "notes_on_the_results": {"notes": ["Electrons, whose edge lies at the zone-boundary point k = (0.5, 0, −0.5): 29.0 mₑ along b, 150 at 7° from the normal to the ab plane and 530 at 7° from a, with a harmonic mean of 69. Their density-of-states mass, with all bands and valleys, is 16.5 mₑ. At the edge's own wavevector, the next band lies 0.05 eV higher. Among the states within 0.1 eV of the edge, that vertical distance falls to zero.", "Holes, whose edge lies at the zone-boundary point k = (0.5, 0, −0.5): 68 mₑ along [101], 330 along b and 1600 at 21° from [10−1], with a harmonic mean of 160. Their density-of-states mass, with all bands and valleys, is 23.4 mₑ. At the edge's own wavevector, the next band lies 0.01 eV lower. Among the states within 0.1 eV of the edge, that vertical distance falls to zero."], "on_the_method": {"known_error": "We have no test on bands as narrow as its electrons' and holes', whose masses depend strongly on the functional, and whose real carriers often hop as small polarons."}}, "run_times": {"this_property": ["r²SCAN single point with band energies, 6 runs (60 atoms, 12 k-points): from 39 s (bands at 22 k-points) to 6.0 min (bands at 160 k-points) on 16 vCPUs (Intel Xeon), summing to 23 min.", "BoltzTraP2, band interpolation and Boltzmann transport (60 atoms, 24 bands, 57 irreducible k-points): 5 s on 4 vCPUs (AMD EPYC).", "Together these used 6.1 vCPU-hours."]}}